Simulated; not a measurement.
{"formula": "InAs3O9", "space_group": "Cc", "property": "elastic stiffness", "method": {"name": "r²SCAN, from the stresses under strains of about 1% with the atoms relaxed, at 0 K", "program": "dft", "known_error": "In our tests of r²SCAN on semiconductors and insulators without moments, the bulk modulus was typically 6% from the measured one (167 crystals), and the shear modulus 4%, mostly too high (57)."}, "notes": ["The constants are the independent ones, in Voigt's notation, with x along a and y in the plane of a and b.", "The first three moduli are a polycrystal's, as Hill's means of Reuss's and Voigt's bounds, and they give the sound speeds and the Debye temperature. The hydrostatic bulk modulus is a single crystal's, in the limit of zero pressure. The minimum conductivity is Cahill's estimate of what vibrations alone would carry in the same solid fully disordered, at high temperature, and isn't the crystal's.", "An elastically stable crystal can still have unstable vibrations.", "The remaining notes are on the crystal's structure and ground state.", "The gap in r²SCAN is typically 20 to 30% too narrow, by our tests."], "values": {"bulk_modulus_GPa": 41.9, "shear_modulus_GPa": 26.2, "young_modulus_GPa": 65.1, "poisson_ratio": 0.24, "elastically_stable": true, "elastic_constants_GPa": {"C11": 87.4, "C12": 39.0, "C13": 19.1, "C22": 86.5, "C23": 27.9, "C33": 54.3, "C44": 28.8, "C55": 23.6, "C66": 36.4, "C15": -10.2, "C25": -2.3, "C35": -3.6, "C46": 0.3}, "density_g_per_cm3": 4.2, "hydrostatic_bulk_modulus_GPa": 39.4, "bulk_modulus_bounds_GPa": [39.4, 44.5], "shear_modulus_bounds_GPa": [25.2, 27.2], "universal_anisotropy_index": 0.53, "bulk_over_shear_modulus": 1.6, "young_moduli_along_x_y_z_GPa": [65.6, 61.3, 44.5], "linear_compressibilities_along_x_y_z_per_TPa": [7.28, 3.83, 14.3], "longitudinal_sound_speed_km_per_s": 4.28, "transverse_sound_speed_km_per_s": 2.5, "mean_sound_speed_km_per_s": 2.77, "debye_temperature_K": 337, "minimum_lattice_thermal_conductivity_W_per_m_K": 0.86}, "structure": {"cell": {"a": 14.085, "b": 6.863, "c": 10.037, "beta": 128.02}, "sites": [["In", "4a", 0, 0.2338, 0], ["As", "4a", 0.1374, 0.4209, 0.8239], ["As", "4a", 0.2591, 0.0596, 0.7786], ["As", "4a", 0.3616, 0.393, 0.6772], ["O", "4a", 0.0302, 0.3335, 0.8267], ["O", "4a", 0.0985, 0.4853, 0.1458], ["O", "4a", 0.1301, -0.0002, 0.0969], ["O", "4a", 0.2202, 0.4024, 0.4793], ["O", "4a", 0.2457, 0.2408, 0.8896], ["O", "4a", 0.3417, 0.1062, 0.423], ["O", "4a", 0.3522, 0.161, 0.7378], ["O", "4a", 0.3628, 0.4449, 0.2987], ["O", "4a", 0.4773, 0.3903, 0.6751]], "relaxed_in": "r²SCAN", "starting_structure": "a calculated one from the Alexandria database"}, "ground_state": {"method": "r²SCAN", "program": "dft", "energy_above_hull_meV_per_atom": 22, "magnetic_order": "none"}, "run_times": {"this_property": ["r²SCAN relaxation in a fixed cell for the elastic constants, 9 runs (26 atoms, 48 k-points): from 19 s (3 steps) to 59 s (7 steps) on 16 vCPUs (AMD EPYC), summing to 5.8 min."]}}